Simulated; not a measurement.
{"formula": "Rb3AuClF", "space_group": "P2_1/m", "property": "Mössbauer parameters", "of": {"nucleus": "197Au"}, "method": {"name": "r²SCAN+rVV10", "program": "dft", "known_error": "Those of linear gold(I) were 11 to 38% too small, and those of square-planar gold(III) up to 1.9 mm/s off, most of all where the measured one is near zero."}, "notes": ["Spin–orbit coupling is left out, which can move the gradients at and beside Au. In our tests it moved some heavy elements' by next to nothing, and Bi's in Bi₂Se₃ by over half.", "The line was fitted to shifts from −1.47 to +2.45 mm/s, so one outside that range may be further off.", "The remaining notes are on the crystal's structure and ground state.", "In our tests on compounds of Rh, Ir, Pd, Pt or Au with oxygen or a halogen, the gap in r²SCAN+rVV10 was typically 30 to 50% narrower than HSE06's, which may itself be too wide."], "values": {"sites": {"Au": {"isomer_shift_mm_per_s": null, "quadrupole_splitting_mm_per_s": -0.32, "Vzz_1e21_V_per_m2": -2.79, "asymmetry": 0.69, "Vzz_axis": "at 71° to its shortest bond (to Rb)"}}}, "structure": {"cell": {"a": 7.799, "b": 4.619, "c": 11.014, "beta": 102.8}, "sites": [["Rb", "2e", 0.0459, 0.25, 0.1744], ["Rb", "2e", 0.1968, 0.25, 0.5345], ["Rb", "2e", 0.5632, 0.25, 0.1872], ["Au", "2e", 0.6507, 0.25, 0.6607], ["Cl", "2e", 0.2397, 0.25, 0.9392], ["F", "2e", 0.8779, 0.25, 0.3606]], "relaxed_in": "r²SCAN+rVV10", "starting_structure": "a calculated one from the Alexandria database"}, "ground_state": {"method": "r²SCAN+rVV10", "program": "dft", "energy_above_hull_meV_per_atom": 63, "magnetic_order": "none"}, "notes_on_the_results": {"notes": ["The parameters are for atoms at rest. Velocities are for the γ ray of 77.3 keV. The splitting has the sign of eQVzz, for the ground level's tabulated quadrupole moment Q of +547 mb (Stone, IAEA, INDC(NDS)-0833, 2021).", "At Au the isomer shift comes out as +8.44 mm/s.", "By Löwdin's projections in the DFT code, Au's d orbitals hold 9.96 electrons, and dxy + dx²−y² − (dxz + dyz)/2 − dz² is 0.00, with z along the axis of Vzz. These counts move charge from anions to cations, so they compare only between sites with like neighbours, and to about 0.03 electron. A positive imbalance makes Vzz more positive, but uneven p orbitals, which aren't counted, often outweigh it.", "The isomer shift is against a source in Pt, from the density at the nucleus by a straight line that is fitted to the measured shifts of 12 sites. It misses those by nearly a fifth of their range, so the shift isn't given as a value."]}, "run_times": {"this_property": ["r²SCAN+rVV10 single point with electric field gradients (12 atoms, 96 k-points): 73 s on 4 vCPUs (Intel Xeon).", "r²SCAN+rVV10 single point (12 atoms, 96 k-points): 13 s on 16 vCPUs (Intel Xeon).", "Together these used 8.3 vCPU-minutes."]}}